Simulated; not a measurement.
{"formula": "LiTl3Mn2Cl8", "space_group": "P-3m1", "property": "magnetic ordering temperature, exchange couplings and magnons", "method": {"name": "r²SCAN+U+rVV10 (U = 1.7 eV on Mn) fit to collinear orders' energies, with a classical Monte Carlo", "program": "The DFT code and UppASD 6.0.2", "known_error": "On oxides and fluorides with a U it was mostly too low, and came within a quarter of the measured ordering temperature for 7 of 9 in our first test but only 1 of 11 in a second, where it gave 0.1 to 2 times the measured one, and it was far too high for a ferromagnetic iodide."}, "notes": ["These values belong to the calculated collinear order, which may well not be the real one, and another order would have others.", "The couplings are from the energies of collinear orders, with the relaxed crystal held. 12 runs were made, in cells of up to 28 atoms. The k-meshes have 16 to 36 points.", "The Curie–Weiss temperature is much rougher than an ordering temperature, and can have the wrong sign where couplings compete.", "A coupling's neighbours are the number of such pairs that an atom of its first site has, on average.", "With the same couplings, quantum spins S would have mean-field and Curie–Weiss temperatures (S + 1)/S times as large as these classical ones.", "With a U the couplings and magnons may still be too strong. Classical spins order too low, which can hide that in the temperature.", "The values leave out spin–orbit coupling.", "The remaining notes are on the crystal's structure and ground state.", "In our tests on five chlorides and bromides, the gap in r²SCAN with a U was up to 1.5 eV too narrow.", "With spin–orbit coupling a gap in r²SCAN+U+rVV10 is usually too narrow, so it needn't be nearer the real one than the gap without.", "r²SCAN+U+rVV10 can choose the wrong magnetic order, or give one to a crystal that really has none."], "caution": "Some of these results are doubtful; see the notes after them.", "structure": {"cell": {"a": 7.008, "c": 8.929}, "sites": [["Li", "1a", 0, 0, 0], ["Tl", "1b", 0, 0, 0.5], ["Tl", "2d", "1/3", "2/3", 0.11], ["Mn", "2d", "1/3", "2/3", 0.7002], ["Cl", "2d", "1/3", "2/3", 0.4422], ["Cl", "6i", 0.1594, 0.8406, 0.8178]], "relaxed_in": "r²SCAN+U+rVV10 (U = 1.7 eV on Mn)", "starting_structure": "a calculated one from the Alexandria database"}, "values": {"neel_temperature_K": null, "mean_field_temperature_K": null, "curie_weiss_temperature_K": -11, "model_keeps_the_order": null, "magnon_bandwidth_meV": null, "mean_spins_with_what_they_induce_μB": {"Mn": 5.0}, "chief_couplings": [{"pair": "Mn–Mn", "distance_Å": 5.4, "neighbours": 3, "spins": "67% opposed", "J_meV": -0.19}, {"pair": "Mn–Mn", "distance_Å": 6.71, "neighbours": 3, "spins": "67% opposed", "J_meV": -0.34}, {"pair": "Mn–Mn", "distance_Å": 7.01, "neighbours": 6, "spins": "67% opposed", "J_meV": -0.21}]}, "ground_state": {"method": "r²SCAN+U+rVV10", "program": "dft", "energy_above_hull_meV_per_atom": 79, "magnetic_order": "antiferromagnetic"}, "notes_on_the_results": {"notes": ["They are fitted to E = −Σ J e·e over pairs of unit vectors, so a positive J favours parallel spins. There are 5 couplings, out to 8.9 Å, which take in those of longer bonds. Of the couplings, 2 are too small to tell from none, and taken as none. The fit misses the energies by 0.01 meV per spin, where those energies span 1.9 meV per spin.", "All of one atom's couplings add up to: Mn +0.95 meV. In such a sum each counts as positive where it favours this order. In the model, parallel spins lie 1.9 meV per spin above this order, with the structure held.", "Cooled in UppASD, the model ends in a spiral or canted state, 0.01 meV per spin below this order. That gain is 1.5% of the cooled state's energy. In that state the Mn–Mn pairs at 7.01 Å that are opposed in this order have a mean cosine of +0.12, and the Mn–Mn pairs at 7.01 Å that are parallel in this order have a mean cosine of −0.97. The gain is under twice what the fit misses its own energies by, so it doesn't show which state is really lower.", "In a classical Monte Carlo (UppASD) the cooled state orders at 1.0 K, against 3.7 K in mean field. Since that state isn't the collinear order that was calculated, neither of its temperatures is given as a value. In one direction its order has next to no stiffness, since its layers or chains are hardly coupled or since couplings cancel, and a lone layer or chain of such spins never quite orders. So the Monte Carlo's figure is only an estimate: the temperature at which the order spreads across the finite sample that was simulated, or across one of its layers. Whether and where the real crystal orders would depend on its anisotropy and on quantum fluctuations, which are left out."]}, "run_times": {"this_property": ["r²SCAN+U+rVV10 single point, 10 runs (28 atoms, spin-polarised): from 6 s (36 k-points) to 22 s (16 k-points) on 16 vCPUs, summing to 2.4 min.", "r²SCAN+U+rVV10 single point, 2 runs (14 atoms, 36 k-points, spin-polarised): 21 to 23 s each on 4 vCPUs (Intel Xeon).", "UppASD, classical Heisenberg Monte Carlo temperature scan with the model's ground state (4 spins and 24 couplings per cell, supercells of some thousands of spins): 68 s on 16 vCPUs (AMD EPYC).", "Together these used 59 vCPU-minutes."]}}